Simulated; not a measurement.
{"formula": "Ca2LaSbO6", "space_group": "P2_1/c", "property": "orbital make-up of the electronic states", "method": {"name": "r²SCAN, with Löwdin's projections of the states", "program": "our DFT code", "known_error": "In our tests on 61 crystals, our DFT code and VASP agreed within 0.05 eV on a centre and 1 point on a share nine times in ten, but another choice of orbitals often changes a share by 10 to 60% of itself, and typically moves a centre by 0.1 eV, or by 0.3 for an early metal's d and 0.7 for a metal's p."}, "notes": ["Our DFT code projects the states on free atoms' orbitals, made orthogonal by Löwdin's method, and our own script averages over energy, so counts and shares are approximate.", "A shell's centre is the mean energy of the middle 80% of its filled states, over all its element's atoms, and its marks are the means around their 10% and 90% points. Its count includes its share of the bonds, so a formally empty shell has one too.", "What a shell has below the lowest energy that is counted, as in the 2s bands of N, O and F, is left out, so its count can be short.", "Energies are from the valence-band top, and states are counted down to −12 eV, or −17 for Sb 5s. A shell may have gaps between its marks, so its centre is a mean and needn't be a level. Weight in a distant band can pull a mark far out, and the centre too.", "The shares of the highest filled and the lowest empty state are means over any states that are degenerate with them. Those within 0.3 eV can differ, since a flatter band nearby can outweigh that state.", "The rest of the states lies in shells that aren't named, such as most elements' outer s, or in no orbital, as between the atoms. Most metals' empty p shells aren't projected on, so their neighbours' counts and shares take in part of that weight.", "The empty d shell of Ca is projected on for the shares, and not for the counts.", "The d shells of Ca and La are wide enough to take in part of the neighbours' states, so their weight in the filled states can be too high.", "The f shell of La is empty in the free atom, so its count is mixed in from other states, and its weight in the filled states depends much on the projection.", "r²SCAN puts the empty f levels of La too low, so their share of the lowest empty states can be too high.", "These states are calculated without spin–orbit coupling, which would split Sb 5p.", "The remaining notes are on the crystal's structure and ground state.", "A real form can lie above another if it is made at high pressure or temperature. DFT can also misrank two forms, as r²SCAN puts rutile above anatase, and hcp Co above bcc.", "The gap in r²SCAN is typically 20 to 30% too narrow, by our tests."], "values": {"filled_shells": {"La 5d": {"electrons_per_atom": 1.2, "centre_eV": -2.39, "lower_mark_eV": -4.4, "upper_mark_eV": -1.0}, "La 4f": {"electrons_per_atom": 0.3, "centre_eV": -1.31, "lower_mark_eV": -3.5, "upper_mark_eV": -0.4}, "Sb 5s": {"electrons_per_atom": 0.7, "centre_eV": -7.06, "lower_mark_eV": -8.9, "upper_mark_eV": -6.8}, "Sb 5p": {"electrons_per_atom": 1.1, "centre_eV": -3.94, "lower_mark_eV": -4.3, "upper_mark_eV": -3.4}, "O 2p": {"electrons_per_atom": 5.1, "centre_eV": -1.7, "lower_mark_eV": -4.1, "upper_mark_eV": -0.5}}, "shares_within_0.3_eV_of_the_valence_band_top_percent": {"O 2p": 93, "Ca 3d": 2, "La 4f": 1, "La 5d": 1, "the rest": 3}, "shares_within_0.3_eV_of_the_conduction_band_bottom_percent": {"La 5d": 31, "Sb 5s": 28, "O 2p": 17, "Ca 3d": 12, "La 4f": 3, "the rest": 8}, "shares_of_the_highest_filled_state_percent": {"O 2p": 94, "La 4f": 2, "Ca 3d": 1, "the rest": 3}, "shares_of_the_lowest_empty_state_percent": {"La 5d": 34, "Sb 5s": 30, "O 2p": 16, "Ca 3d": 13, "the rest": 7}}, "structure": {"cell": {"a": 5.67, "b": 5.983, "c": 10.044, "beta": 124.72}, "sites": [["Ca", "4e", 0.2499, 0.0489, 0.7371], ["La", "2a", 0, 0, 0], ["Sb", "2d", 0.5, 0, 0.5], ["O", "4e", 0.155, 0.0755, 0.278], ["O", "4e", 0.2555, 0.6709, 0.0462], ["O", "4e", 0.419, 0.2248, 0.0838]], "relaxed_in": "r²SCAN", "starting_structure": "a calculated one from the Materials Project"}, "ground_state": {"method": "r²SCAN", "program": "our DFT code", "energy_above_hull_meV_per_atom": 64, "magnetic_order": "none"}, "notes_on_the_results": {"notes": ["The remaining notes are on the crystal's structure and ground state.", "The crystal lies 64 meV per atom above another structure of this formula, one from the Materials Project in space group Pc."]}, "run_times": {"this_property": ["Our DFT code, r²SCAN single point with density of states, 2 runs (20 atoms, 75 k-points, 700-point k-mesh for the density of states): 28 to 35 s each on 16 vCPUs (AMD EPYC).", "Of these, the runs added for the analysis of the shells used 7.5 vCPU-minutes.", "Of these, the runs added for the analysis of the band edges used 9.3 vCPU-minutes."]}}